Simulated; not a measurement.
{"formula": "Tl3IrF7", "space_group": "Cm", "property": "lattice thermal conductivity", "of": {"temperature_K": 300}, "method": {"name": "harmonic phonons by finite displacements in r²SCAN+rVV10", "program": "The DFT code for the forces and phonopy 4.13 for the interpolation, with our own scripts for the force constants and sums"}, "notes": ["Wavevectors q are in the reciprocal axes of the conventional cell.", "The vibrations are calculated without spin–orbit coupling, which can shift them with such heavy atoms.", "The remaining notes are on the crystal's structure and ground state.", "Without a U, the gap in r²SCAN+rVV10 of a compound with moments on an open d shell can be several times too narrow.", "The magnetic orders were compared without spin–orbit coupling, which is strong on Ir, and can change which is lowest.", "r²SCAN+rVV10 can choose the wrong magnetic order, or give one to a crystal that really has none."], "caution": "Some of these results are doubtful; see the notes after them.", "structure": {"cell": {"a": 8.318, "b": 8.142, "c": 6.811, "beta": 117.64}, "sites": [["Tl", "2a", 0, 0, 0], ["Tl", "4b", 0.0011, 0.2497, 0.5396], ["Ir", "2a", 0.5032, 0, 0.0613], ["F", "2a", 0.0399, 0, 0.3649], ["F", "2a", 0.3646, 0, 0.2246], ["F", "2a", 0.6442, 0, 0.904], ["F", "4b", 0.1519, 0.3242, 0.2585], ["F", "4b", 0.3495, 0.1742, 0.8684]], "relaxed_in": "r²SCAN+rVV10", "starting_structure": "a calculated one from the Alexandria database"}, "values": {"conductivity_W_per_m_K": null}, "ground_state": {"method": "r²SCAN+rVV10", "program": "dft", "energy_above_hull_meV_per_atom": 45, "magnetic_order": "antiferromagnetic"}, "notes_on_the_results": {"notes": ["No conductivity was calculated, since the Boltzmann equation needs every phonon to be real.", "Harmonic force constants are symmetric, but those from this crystal's frozen waves depart from that by up to 0.76 eV/Å², where under 0.01 is usual. So the waves' forces are unsound, perhaps because the electrons didn't keep one state as the atoms moved, and they don't show whether the crystal would distort. None of the spectrum's numbers counts as a value.", "There are imaginary modes at 6 of the 6 wavevectors that were calculated. The lowest calculated mode is 530i cm⁻¹ at the zone-boundary point q = (1, 0, 0). It has 100% of its kinetic energy on F. F moves furthest.", "In a magnet with a gap, an imaginary mode of over half the spectrum's highest frequency may mean that the electrons' calculated state is itself unstable, or nearly so, to another order of charges or orbitals. Its size may then be far off, and it needn't show that the real crystal distorts.", "The remaining notes are on the crystal's structure and ground state.", "Spin–orbit coupling takes the ground state's largest spin moment from 0.49 to 0.31 μB."], "on_the_method": {"known_error": "This calculation's forces are unsound, so the errors that the method had in our tests don't apply to it."}}, "run_times": {"this_property": ["r²SCAN+rVV10 single point, 162 runs (spin-polarised): from 82 s (22 atoms, 144 k-points) to 27 min (44 atoms, 72 k-points) on 16 vCPUs (Intel Xeon), summing to 29 h.", "PBEsol+U single point, 4 runs (22 atoms, spin-polarised): from 12 s (16 k-points, light settings) to 49 s (24 k-points) on 4 vCPUs (Intel Xeon), summing to 96 s.", "PBEsol+U single point (22 atoms, 128 k-points, spin-polarised): 35 s on 16 vCPUs (Intel Xeon).", "PBEsol+U search for the lowest filling of the orbitals, 2 runs (22 atoms, 9 k-points, spin-polarised, light settings): 16 to 92 s each on 4 vCPUs (Intel Xeon).", "PBEsol+U relaxation, 2 runs (22 atoms, spin-polarised): 23 s (96 k-points, 2 steps) and 61 s (48 k-points, 10 steps) on 16 vCPUs (Intel Xeon).", "PBEsol+U single point with band energies, 2 runs (22 atoms, 96 k-points, spin-polarised): 21 s (bands at 12 k-points) and 52 s (bands at 107 k-points) on 16 vCPUs (Intel Xeon).", "PBEsol+U DFPT permittivity and Born charges with their ground state (22 atoms, 96 k-points, 256-point k-mesh for the field's response in a reduced basis, spin-polarised): 9.7 min on 32 vCPUs (Intel Xeon).", "phonopy, phonon spectrum and thermal properties from given force constants (11 atoms): 4 s on 4 vCPUs (AMD EPYC).", "phonopy, phonon density of states from given force constants (11 atoms): 3 s on 4 vCPUs (AMD EPYC).", "Together these used 478 vCPU-hours."]}}